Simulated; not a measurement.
{"formula": "RbOs2O6", "space_group": "Fd-3m", "property": "sound speeds, the Debye temperature, and rough estimates of the thermal conductivity", "method": {"name": "Christoffel's equation for sound, starting from the crystal as relaxed in r²SCAN+D4", "program": "dft", "run_in": "r²SCAN+D4", "by_quantity": ["Debye temperature, longitudinal speed of sound, transverse speed of sound: r²SCAN+D4, from the elastic constants"], "in_general": "The elastic constants, from strained cells in the ground state's own method, give the speeds and the Debye temperature. Cahill's model gives the conductivity of a glass, and Slack's formula a rough one for the crystal, with no scattering calculated and the anharmonicity guessed from Poisson's ratio. In our test on 51 measured crystals, with r²SCAN's elastic constants, Slack's was typically off by a factor of 2.6, either way. The ground state's own program gives the stresses. Our own scripts fit the elastic constants to them, and apply the published formulas.", "caveats": ["The ground state's runs didn't search the filling of the open d or f shell, so a state of lower energy, perhaps with a gap, may have been missed."]}, "structure": {"origin_choice": 2, "cell": {"a": 10.096}, "sites": [["Rb", "8a", 0.125, 0.125, 0.125], ["Os", "16d", 0.5, 0.5, 0.5], ["O", "48f", 0.4336, 0.125, 0.125]], "relaxed_in": "r²SCAN+D4", "starting_structure": "a measured one from the Crystallography Open Database"}, "values": {"longitudinal_sound_speed_of_a_polycrystal_in_km/s": 5.88, "shear_sound_speed_of_a_polycrystal_in_km/s": 3.43, "Debye_mean_of_the_sound_speeds_in_km/s": 3.8, "highest_sound_speed_in_any_direction_in_km/s": 6.02, "lowest_sound_speed_in_any_direction_in_km/s": 3.19, "acoustic_impedance_of_a_polycrystal_in_MRayl": 42.7, "Debye_temperature_from_the_elastic_constants_in_K": 466, "least_lattice_thermal_conductivity_at_300_K_by_Cahill's_model_in_W/(m_K)": 1.04, "lattice_thermal_conductivity_at_300_K_by_Slack's_formula_in_W/(m_K)": null}, "notes_on_the_results": {"notes": ["Sound, from the elastic constants by the DFT code's r²SCAN+D4: in a polycrystal 5.88 km/s lengthwise and 3.43 in shear, from a bulk modulus of 137 GPa, a shear modulus of 85.3 GPa and a density of 7.25 g/cm³. Its acoustic impedance is 42.7 MRayl.", "The three waves' speeds in km/s are 5.70, 3.60 and 3.60 along a. Over all directions they range from 3.19 to 6.02.", "Debye temperature: 466 K, from a mean speed of 3.80 km/s, which is over the single crystal's directions and weights the slowest waves most.", "Cahill's model gives 1.04 W/(m K) at 300 K for the conductivity that its lattice would have as a glass, which is roughly the least that it could have.", "In r²SCAN+D4 it is a metal, whose electrons carry and scatter heat, so Slack's estimate is left out.", "A scan of these strained cells with the program dftd4 found no sharp step in D4."]}, "run_times": {"this_calculation": ["r²SCAN+D4 relaxation in a fixed cell for the elastic constants, 5 runs (36 atoms, 567 k-points, spin-polarised): from 5.5 min (3 steps) to 78 min (13 steps) on 16 vCPUs, summing to 4.4 h.", "dftd4, D4 dispersion coefficients under strain (36 atoms): 1 s on 4 vCPUs (Intel Xeon).", "Together these used 71 vCPU-hours."]}}